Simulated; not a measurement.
{"formula": "Pb3MnBr8", "space_group": "C222", "property": "magnetocrystalline anisotropy and orbital moments", "method": {"name": "r²SCAN with spin–orbit coupling, in the projected form, by second variation", "program": "dft", "known_error": "On insulators with first-row d³ or high-spin d⁵ ions in our tests, it missed the measured anisotropy by up to 0.35 meV per magnetic atom. On eight of those in the DFT code, second variation missed by up to 0.13 meV, which was half of that crystal's measured value, and gave the wrong sign for one with a tiny anisotropy. r²SCAN has no unique form for spins that can tilt. On 60 random magnets with small cells, in the DFT code but with older PAW data and coarser k-meshes, the spin–orbit part in its multicollinear form, which we trust less, differed from the projected form's by a median of 21%, and had the other sign for 6. In the projected form, second variation came within 10% of self-consistent runs for 56 of the 58 of those that had both."}, "notes": ["These values belong to the calculated collinear order, which may well not be the real one, and another order would have others.", "With so heavy an element, second variation can be a third off a self-consistent result.", "The anisotropy is for 0 K, and includes the dipolar energy. We haven't tested the orbital moments against measurements.", "The remaining notes are on the crystal's structure and ground state.", "In our tests on five chlorides and bromides, the gap in r²SCAN with a U was up to 1.5 eV too narrow.", "With spin–orbit coupling a gap in r²SCAN+U+rVV10 is usually too narrow, so it needn't be nearer the real one than the gap without.", "r²SCAN+U+rVV10 can choose the wrong magnetic order, or give one to a crystal that really has none."], "caution": "Some of these results are doubtful; see the notes after them.", "values": {"anisotropy_constant_MJ_per_m3": 0.0018, "anisotropy_energy_meV_per_magnetic_atom": 0.0047, "easy_axis": "a", "hard_axis": "c", "direction_is_clear_of_the_known_error": false, "spin_magnetisation_T": 0.14, "orbital_moments_μB": {"spins along a": {"Mn": 0.013}, "spins along b": {"Mn": 0.013}}}, "structure": {"cell": {"a": 8.373, "b": 11.845, "c": 8.491}, "sites": [["Pb", "2a", 0, 0, 0], ["Pb", "4k", 0.25, 0.25, 0.746], ["Mn", "2d", 0, 0, 0.5], ["Br", "4g", 0, 0.2565, 0], ["Br", "4h", 0, 0.2276, 0.5], ["Br", "8l", 0.2335, -0.004, 0.7253]], "relaxed_in": "r²SCAN+U+rVV10 (U = 1.7 eV on Mn)", "starting_structure": "a calculated one from the Alexandria database"}, "ground_state": {"method": "r²SCAN+U+rVV10", "program": "dft", "energy_above_hull_meV_per_atom": 60, "magnetic_order": "ferromagnetic", "kind_of_order_is_decided_in_this_method": false}, "notes_on_the_results": {"notes": ["Spin–orbit coupling is added to the collinear state by second variation. In r²SCAN the spin moments within atomic spheres are Mn 4.52 μB. This calculation leaves out the U, so its moments and gap differ from the ground state's. Without spin–orbit coupling, and on a rough k-mesh, the gap is about 2.5 eV.", "The easiest direction comes out as a. Spins along b cost 0.0047 meV per magnetic atom more, and along c, the hardest, 0.0054. The barrier between the first two is K = 0.0018 MJ/m³, to within about 0.0001 from the k-points and their smearing. K is less than semilocal functionals usually miss by in an insulator, so which direction is easier isn't settled.", "In meV per magnetic atom, the energy along b less that along a is made of +0.0059 from spin–orbit coupling in second variation and −0.0012 from the dipolar fields between the atoms (without a sample's shape). Half the change in each element's spin–orbit energy is Pb −0.0053, Mn −0.0061, Br +0.0177. That splits what two elements cause together equally between them, and would add up to the first part if second order were exact.", "Orbital moments are means over a site's atoms, projected on orthogonalised (Löwdin) atomic orbitals, in second variation, and positive where parallel to the atom's spin.", "The anisotropy field 2|K|/M would be 0.0322 T and the hardness 0.34, but no field, magnetic hardness or energy product is given as a value, since K's sign isn't settled.", "The dipolar part is summed over the spin density of the run without spin–orbit coupling. It leaves out each atom's field on itself, taking an atom to be all the points that lie nearest to it. With touching spheres as the atoms, it would be −0.0009 meV per magnetic atom, in place of −0.0012.", "In its projected form, r²SCAN sees the spin density only along the direction that is being tested, so a tilt of the spins away from that direction has no exchange field.", "By the DFT code's own check, second variation's spin–orbit part may be off even in sign, through terms of higher order in the coupling or too coarse a k-mesh.", "The finest k-mesh has 288 points, with a smearing of 0.05 eV. The directions are compared by their free energies at that smearing. The PAW data and the cutoff, of 528 eV, are the defaults of the DFT code.", "The remaining notes are on the crystal's structure and ground state.", "The magnetic order is undecided, since the lowest states are too close to rank with confidence. The spins lie 7.3 Å or more apart and hardly couple, so they would be paramagnetic at all but the lowest temperatures."]}, "run_times": {"this_property": ["r²SCAN single point (12 atoms, 36 k-points, spin-polarised): 37 s on 4 vCPUs (Intel Xeon).", "NumPy and SciPy, dipolar sum over the spin density: 16 s on 4 vCPUs (Intel Xeon).", "r²SCAN single point with force-theorem magnetic anisotropy, continued from the converged state, 2 runs (12 atoms, 36 k-points, spin-polarised): 87 s and 3.9 min (288-point k-mesh for the non-self-consistent bands) on 4 vCPUs (Intel Xeon).", "Together these used 25 vCPU-minutes."]}}